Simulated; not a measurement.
{"formula": "ZrCoGa5", "space_group": "P4/mmm", "property": "relaxed structure and formation energy", "method": {"name": "r²SCAN", "program": "dft", "known_error": "On alloys and other crystals with few anions or none in our tests, it missed measured formation enthalpies by 0.05 eV per atom and volumes by 1.5% on average. Its competing phases and elements may have used one too. Put on one zero, their energies agreed within 0.13 meV per atom in nine of ten, but about one magnetic run in fifty ended in another state."}, "notes": ["A learned potential took the relaxation's first steps, and DFT finished it. No distortion of lower symmetry was looked for, except any that an order of spins or orbitals brings, so the crystal may be unstable against one.", "The hull is built from a list of measured and predicted phases of these elements, in the same method. Most of those were relaxed by a learned potential and then loosely by DFT, which in a few left the potential's cell as it was.", "In our tests the cohesive energies of 22 transition metals missed by 0.4 eV per atom on average, and a compound carries its elements' errors in proportion.", "The states at the Fermi level are averaged over about 0.1 eV.", "A label such as Ga1 counts that element's sites, in the structure's order.", "The formation energy is relative to ω-Zr (lower in r²SCAN than its usual form), ferromagnetic fcc Co (lower in r²SCAN than its usual form) and α-Ga.", "Our list of phases has no other structure of this formula, so none was compared.", "The relaxed crystal is itself among the listed phases, one from the Materials Project.", "r²SCAN puts the magnetic metals Cr, Fe and Co too low in energy beside many of their compounds, so one that has been made can seem unstable, most of all where that element is among its competing phases. In our tests, the formation energies of CoSb, Co₂P, Zr₂Co, HfCo₂, FeGe, FeSi and Cr₃Si lay about 0.1 to 0.2 eV per atom above measured ones, but those of Pt's alloys with Cr or Fe (CrPt₃, FePt, FePt₃ and Fe₃Pt) lay about as far below."], "structure": {"cell": {"a": 4.094, "c": 6.609}, "sites": [["Zr", "1a", 0, 0, 0], ["Co", "1b", 0, 0, 0.5], ["Ga", "1c", 0.5, 0.5, 0], ["Ga", "4i", 0, 0.5, 0.3061]], "relaxed_in": "r²SCAN", "before_relaxation": {"source": "a calculated one from the Materials Project", "space_group": "P4/mmm", "cell": {"a": 4.106, "c": 6.572}, "sites": [["Zr", "1a", 0, 0, 0], ["Co", "1b", 0, 0, 0.5], ["Ga", "1c", 0.5, 0.5, 0], ["Ga", "4i", 0, 0.5, 0.3054]]}}, "values": {"formation_energy_eV_per_atom": -0.413, "energy_above_hull_meV_per_atom": 0, "cohesive_energy_eV_per_atom": 3.93, "band_gap_eV": 0.0, "states_at_fermi_level_per_eV_per_atom": 0.32, "unenhanced_sommerfeld_coefficient_mJ_per_K2_per_mol_of_atoms": 0.75, "density_g_per_cm3": 7.48, "volume_Å3_per_atom": 15.82, "magnetic_order": "none", "dimensions_of_bonding": 3, "is_polar": false, "nearest_neighbours_Å": {"Co–Ga": 2.42, "Ga–Ga": 2.56, "Zr–Ga": 2.88}, "neighbours": {"Zr": "12 Ga (8 at 2.88 and 4 at 2.89 Å) and 2 Co at 3.30 Å", "Co": "8 Ga at 2.42 Å and 2 Zr at 3.30 Å", "Ga1": "8 Ga at 2.88 Å and 4 Zr at 2.89 Å [cuboctahedron]", "Ga2": "2 Co at 2.42 Å, 7 Ga (1 at 2.56, 2 at 2.88 and 4 at 2.89 Å) and 2 Zr at 2.88 Å"}, "lowest_mixture_of_other_formulas": [{"formula": "Zr2CoGa8", "space_group": "P4/mmm", "share_of_atoms": 0.786, "formation_energy_eV_per_atom": -0.443, "structure_is_from": "Alexandria"}, {"formula": "CoGa2", "space_group": "P4/mmm", "share_of_atoms": 0.214, "formation_energy_eV_per_atom": -0.204, "structure_is_by_analogy": true}], "energy_above_that_mixture_meV_per_atom": -21}, "notes_on_the_results": {"notes": ["No lower state came from starting with parallel or opposed spins."]}, "run_times": {"relaxation_and_ground_state": ["r²SCAN single point, 10 runs: from 7 s (7 atoms, 294 k-points, light settings) to 29 s (14 atoms, 144 k-points, spin-polarised, light settings) on 4 vCPUs (AMD EPYC), summing to 2.5 min.", "r²SCAN relaxation (7 atoms, 384 k-points, 5 steps): 19 s on 4 vCPUs (AMD EPYC).", "r²SCAN relaxation (7 atoms, 810 k-points, 4 steps): 10 s on 16 vCPUs (AMD EPYC).", "r²SCAN single point with band energies (7 atoms, 384 k-points, bands at 193 k-points): 20 s on 4 vCPUs (AMD EPYC).", "Together these used 15 vCPU-minutes."]}}